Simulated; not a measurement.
{"formula": "C14H8ClCuN5O4", "space_group": "Cc", "property": "Bader charges", "method": {"name": "r²SCAN+rVV10, with Bader's analysis of the density", "program": "our DFT code", "known_error": "In our tests on over 100 crystals, our DFT code's and VASP's mean charges of an element differed by 0.01 e in the median, and by about 0.3 e at most, in perchlorates, where our DFT code's match a calculation with all the electrons."}, "notes": ["Sites are numbered by element in the order of the structure's list, and are given only where an element's atoms differ by 0.05 e or more.", "A Bader charge is not an oxidation state: in a salt it's usually smaller, and in an alloy it also counts how the atoms share the space.", "Our own script averages the atoms' charges, and gives any maximum of the density on a bond between two like atoms of a non-metal or metalloid to those atoms.", "The remaining notes are on the crystal's structure and ground state.", "Without a U, the gap in r²SCAN+rVV10 of a compound with moments on an open d shell can be several times too narrow.", "r²SCAN+rVV10 can choose the wrong magnetic order, or give one to a crystal that really has none."], "caution": "The crystal's structure or ground state is in some doubt; see the notes after the results.", "structure": {"cell": {"a": 13.656, "b": 9.628, "c": 12.647, "beta": 121.57}, "sites": [["Cu", "4a", -0.0008, 0.2613, 0.0034], ["C", "4a", 0.0249, 0.2635, 0.4161], ["C", "4a", 0.0657, 0.4982, 0.8966], ["C", "4a", 0.0765, 0.3599, 0.3802], ["C", "4a", 0.0742, 0.0337, 0.2046], ["C", "4a", 0.0871, 0.1141, 0.8539], ["C", "4a", 0.2915, -0.0215, 0.6396], ["C", "4a", 0.2871, 0.1212, 0.6447], ["C", "4a", 0.3486, 0.0831, 0.0856], ["C", "4a", 0.3544, 0.2291, 0.07], ["C", "4a", 0.3435, 0.203, 0.6008], ["C", "4a", 0.4008, 0.0069, 0.5421], ["C", "4a", 0.4091, 0.2808, 0.0143], ["C", "4a", 0.4581, 0.0469, 0.9844], ["C", "4a", 0.4636, 0.1911, 0.9708], ["O", "4a", 0.1842, 0.4296, 0.7379], ["O", "4a", 0.1987, 0.3403, 0.1799], ["O", "4a", 0.3441, 0.5056, 0.2237], ["O", "4a", 0.3235, 0.4148, 0.3856], ["N", "4a", 0.0069, 0.4533, 0.9464], ["N", "4a", 0.0367, 0.1093, 0.1203], ["N", "4a", 0.0626, 0.1783, 0.9146], ["N", "4a", 0.1285, 0.0491, 0.7974], ["N", "4a", 0.4, 0.1465, 0.5526], ["H", "4a", 0.0304, 0.153, 0.4031], ["H", "4a", 0.1051, 0.4205, 0.8687], ["H", "4a", 0.1251, 0.3286, 0.3387], ["H", "4a", 0.243, 0.173, 0.6843], ["H", "4a", 0.251, 0.088, 0.175], ["H", "4a", 0.3129, 0.298, 0.1023], ["H", "4a", 0.3442, 0.3151, 0.6068], ["H", "4a", 0.4109, 0.3917, 0.0009], ["Cl", "4a", 0.2627, 0.459, 0.2566]], "relaxed_in": "r²SCAN+rVV10", "starting_structure": "a measured one from the Crystallography Open Database"}, "values": {"mean_charges_e": {"Cu": 1.23, "C": 0.41, "O": -1.06, "N": -1.4, "H": 0.12, "Cl": 3.3}, "charges_of_unlike_sites_e": {"C1": -0.02, "C2": 0.56, "C3": -0.01, "C4": 1.82, "C5": 1.84, "C6": -0.02, "C7": -0.02, "C8": 0.01, "C9": -0.02, "C10": 0.56, "C11": 0.51, "C12": -0.02, "C13": 0.53, "C14": 0.02, "N1": -1.32, "N2": -1.4, "N3": -1.42, "N4": -1.53, "N5": -1.33, "H1": 0.09, "H2": 0.14, "H3": 0.11, "H4": 0.11, "H5": 0.11, "H6": 0.12, "H7": 0.15, "H8": 0.12}, "mean_basin_volumes_Å3": {"Cu": 10.7, "C": 9.9, "O": 16.8, "N": 16.2, "H": 5.9, "Cl": 5.4}}, "ground_state": {"method": "r²SCAN+rVV10", "program": "our DFT code", "energy_above_hull_meV_per_atom": 501, "magnetic_order": "ferromagnetic", "kind_of_order_is_decided_in_this_method": false}, "notes_on_the_results": {"notes": ["The remaining notes are on the crystal's structure and ground state.", "Its volume ends 6% smaller than in the measured structure from which it began. The calculation leaves out thermal and zero-point expansion.", "The magnetic order is undecided, since the lowest states are too close to rank with confidence."]}, "run_times": {"this_property": ["Our DFT code, r²SCAN+rVV10 single point with Bader charges (66 atoms, 63 k-points, spin-polarised): 3.1 min on 16 vCPUs (AMD EPYC)."]}}